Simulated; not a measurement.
{"formula": "Ti4AlAsN2", "space_group": "P-6m2", "property": "orbital make-up of the electronic states", "method": {"name": "r²SCAN, with Löwdin's projections of the states", "program": "our DFT code", "known_error": "In our tests on 61 crystals, our DFT code and VASP agreed within 0.05 eV on a centre and 1 point on a share nine times in ten, but another choice of orbitals often changes a share by 10 to 60% of itself, and typically moves a centre by 0.1 eV, or by 0.3 for an early metal's d and 0.7 for a metal's p."}, "notes": ["Our DFT code projects the states on free atoms' orbitals, made orthogonal by Löwdin's method, and our own script averages over energy, so counts and shares are approximate.", "A shell's centre is the mean energy of the middle 80% of its filled states, over all its element's atoms, and its marks are the means around their 10% and 90% points. Its count includes its share of the bonds, so a formally empty shell has one too.", "What a shell has below the lowest energy that is counted, as in the 2s bands of N, O and F, is left out, so its count can be short.", "Energies are from the Fermi level, and states are counted down to −12 eV, or −17 for As 4s. A shell may have gaps between its marks, so its centre is a mean and needn't be a level. Weight in a distant band can pull a mark far out, and the centre too.", "Densities of states are of both spins, and are converged to about 5%, except beside narrow peaks and in dips. Those at the Fermi level are averaged over about 0.1 eV, so beside a steep edge they take in its tail.", "The rest of the states lies in shells that aren't named, such as most elements' outer s, or in no orbital, as between the atoms. Most metals' empty p shells aren't projected on, so their neighbours' counts and shares take in part of that weight."], "structure": {"cell": {"a": 3.085, "c": 12.613}, "sites": [["Ti", "2g", 0, 0, 0.3534], ["Ti", "2h", "1/3", "2/3", 0.1755], ["Al", "1a", 0, 0, 0], ["As", "1d", "1/3", "2/3", 0.5], ["N", "2i", "2/3", "1/3", 0.2629]], "relaxed_in": "r²SCAN", "starting_structure": "a calculated one from the Open Quantum Materials Database"}, "values": {"filled_shells": {"Ti 3d": {"electrons_per_atom": 2.8, "centre_eV": -2.71, "lower_mark_eV": -6.1, "upper_mark_eV": -0.4}, "Al 3p": {"electrons_per_atom": 2.3, "centre_eV": -2.82, "lower_mark_eV": -6.5, "upper_mark_eV": -1.2}, "As 4s": {"electrons_per_atom": 1.6, "centre_eV": -11.89, "lower_mark_eV": -13.6, "upper_mark_eV": -8.4}, "As 4p": {"electrons_per_atom": 3.6, "centre_eV": -3.92, "lower_mark_eV": -6.4, "upper_mark_eV": -1.0}, "N 2p": {"electrons_per_atom": 4.1, "centre_eV": -5.56, "lower_mark_eV": -6.7, "upper_mark_eV": -4.6}}, "states_at_the_fermi_level_per_eV_per_atom": 0.44, "mean_states_per_eV_per_atom_in_ranges_from_the_fermi_level": {"−1.5 to 0 eV": 0.46, "−0.3 to 0 eV": 0.4, "0 to 0.3 eV": 0.43, "0 to 1.5 eV": 0.61}, "shares_at_the_fermi_level_percent": {"Ti 3d": 86, "Al 3p": 5, "As 4p": 3, "N 2p": 2, "the rest": 4}, "states_at_the_fermi_level_per_eV_per_atom_of_its_element": {"Ti 3d": 0.75, "Al 3p": 0.16, "As 4s": 0.002, "As 4p": 0.12, "N 2p": 0.034}}, "ground_state": {"method": "r²SCAN", "program": "our DFT code", "energy_above_hull_meV_per_atom": 77, "magnetic_order": "none"}, "notes_on_the_results": {"notes": ["Within 1.5 eV of the Fermi level the density of states, per eV and atom and averaged over about 0.1 eV, is highest (0.89) at the upper end of that range. Within 1.5 eV of the Fermi level it is lowest (0.30) at −0.35 eV."]}, "run_times": {"this_property": ["Our DFT code, r²SCAN single point with density of states (8 atoms, 507 k-points, 3,456-point k-mesh for the density of states): 35 s on 4 vCPUs (AMD EPYC)."]}}